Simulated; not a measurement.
{"step": "SiH2Cl2* → SiH2Cl* + Cl*", "face": "δ-Ni₂Si(100)", "about": "Part of a network of reactions for the thermal atomic layer deposition of Ni2Si on itself. The slab was cut from the crystal at rev-vdW-DF2's lattice (a = 5.016, b = 3.715, c = 7.040 Å), and is 6.9 Å thick, with its lowest 44% of atoms held and Ni outermost. In rev-vdW-DF2 it had the lowest surface energy, by only 1 to 3%, of 57 endings of 9 low-index faces that aren't polar, each in its smallest cell, at chemical potentials midway between those of the film's equilibria with its two neighbouring solids. In rev-vdW-DF2's tests of this slab with Cl, CO and an adatom, a finer k-mesh than the energies' moved an energy of adsorption by up to 0.007 eV (0.5%), a wider cell (where the site was the same) by 0.009 eV (0.7%), and more held layers by 0.07 eV (5.0%), where the percentages are of those energies' mean size. The film is taken to be this form of the crystal, though it may grow in another, or be amorphous.", "method": "Plane-wave PAW DFT in our DFT code. rev-vdW-DF2 made the structures and vibrations, from starts that learned potentials proposed, and r²SCAN+rVV10, optB88-vdW and RPBE are single points on those structures. optB88-vdW is close kin to rev-vdW-DF2, so their agreement shows little, and RPBE has no dispersion, so it binds large fragments too weakly. A star marks what is adsorbed. Each fragment is alone in its cell on a clean face, where a film that grows is crowded and rough. Energies are electronic, with no zero-point energy unless they say so. The slab is Ni48Si24, with its lowest 32 atoms held, in a cell of 1.05 nm² by 22.5 Å, with a dipole correction. Its k-mesh is 2×2 shifted for structures and 3×3 for energies, which are extrapolated from a Gaussian smearing of 0.2 eV. Each energy had a search for lower electronic states. rev-vdW-DF2's also tested for a magnet, and the other methods have spin only where it found one. Wavenumbers are with the slab held still, so by the reduced mass the stretch of a bond to one of its atoms is too low, by up to about half where that atom is much the lighter. Reactants and products are each at their lowest found, and apart, from runs that aren't among those timed here. For a metal complex that any cycle doses, a whole silane, H2, O2, O3 and N2O, that is only among the forms in which it lands from the gas. Free molecules and solids were relaxed in rev-vdW-DF2 too, in cells and meshes of their own, and each method has one cutoff for them and the slab. Atoms count as bonded within 1.22 times the sum of their covalent radii plus 0.1 Å, and hollows of different stacking aren't told apart.", "search": "The learned potential PET-MAD began 18 scans and 40 guesses with the bonds half made, and refined the lowest, which it also tried at 24 other places. Another learned potential climbed from 32 copies of the lowest tops. DFT tried 3 of the lowest paths, and a lower one may exist. Moves between sites and conformers are taken to be faster than the step. One calculator jumped between all these structures, which is the likely cause of any warning on its trajectory's energy.", "known_errors": ["Against 15 barriers of small molecules on Ru, Rh, Ir and NiAl, derived from measurements (three are those of functionals that match molecular beams, one of them RPBE), the mean absolute error was 0.41 eV (46% of the mean size) in rev-vdW-DF2, 0.50 (55%) in r²SCAN+rVV10, 0.35 (39%) in optB88-vdW and 0.16 (18%) in RPBE. On average rev-vdW-DF2 put the 7 from the gas 0.56 eV (77%) too low, the 5 splittings on the surface 0.29 eV (31%) too low and the 3 recombinations 0.28 eV (22%) too high. In rev-vdW-DF2, 29 differences between them of over 0.2 eV (0.87 on average) were 58% off, and 86% had the right sign. So rev-vdW-DF2 missed our pass mark (0.2 eV and 25%, with differences under 50% off and 85% right in sign). RPBE met it. Trends between faces are barely tested. No measured case had a halogen, a precursor or a large ligand, or was on Mo or a silicide.", "A random 162 steps were searched again on PET-MAD alone, about three times as hard and from another seed. In rev-vdW-DF2 its top was over 0.1 eV lower (about 14% of a typical barrier) in 24, and that much higher in 11. Only 10 of the lower ones were converged saddles that lead to the products, and those were at most 0.5 eV lower.", "As a test of the program alone, VASP made r²SCAN+rVV10 single points on the same structures for 1099 steps of smaller fragments without spin. Its barriers differed from our DFT code's by a mean 0.004 eV (0.6% of their mean size), and by at most 0.03."], "outcome": "The top is a saddle that was converged on DFT's forces, with a negative curvature along its mode. DFT relaxations from its two sides gave the structures before and after it. Those could stop at 0.05 eV/Å, so either may be a shelf and no true minimum.", "top_above_the_reactants_eV": {"rev-vdW-DF2": 0.57, "r²SCAN+rVV10": 0.66, "optB88-vdW": 0.6, "RPBE": 0.69, "range": "0.12 eV, 19% of their mean size (0.09 eV without RPBE)"}, "top_above_the_free_molecule_eV": {"rev-vdW-DF2": -1.28, "r²SCAN+rVV10": -1.49, "optB88-vdW": -1.13, "RPBE": -0.33, "range": "1.16 eV, 110% of their mean size (0.36 eV without RPBE)", "signs": "agree"}, "reaction_energy_eV": {"rev-vdW-DF2": -0.55, "r²SCAN+rVV10": -0.66, "optB88-vdW": -0.45, "RPBE": -0.37, "range": "0.29 eV, 57% of their mean size (0.21 eV without RPBE)", "signs": "agree"}, "rates": {"about": "By transition-state theory, at kT/h over the highest in free energy of the top and the two sides, with no tunnelling, diffusion or count of equivalent paths. Where two fragments meet, a constant is per site, and is to be multiplied by both coverages. The adsorbate's atoms vibrate harmonically on a rigid slab, with imaginary modes and those under 50 cm⁻¹ raised to that, which understates the entropy of what is loosely bound.", "°C": [200, 300, 400], "forward": {"rev-vdW-DF2_zero_point_change_to_the_top_eV": -0.03, "rev-vdW-DF2_prefactor_over_the_top_at_300_°C_per_s": "4.3e+12", "log10_rate_constant_per_s": {"rev-vdW-DF2": [6.9, 7.9, 8.6], "r²SCAN+rVV10": [5.9, 7.1, 8.0], "optB88-vdW": [6.6, 7.6, 8.4], "RPBE": [5.6, 6.8, 7.7], "range": [1.3, 1.1, 0.9], "range_without_RPBE": [1.0, 0.8, 0.6]}}, "backward": {"rev-vdW-DF2_zero_point_change_to_the_top_eV": -0.04, "rev-vdW-DF2_prefactor_over_the_top_at_300_°C_per_s": "1.1e+13", "log10_rate_constant_per_s": {"rev-vdW-DF2": [1.4, 3.5, 4.9], "r²SCAN+rVV10": [-0.7, 1.7, 3.5], "optB88-vdW": [2.2, 4.2, 5.5], "RPBE": [2.1, 4.1, 5.4], "range": [2.9, 2.5, 2.0], "range_without_RPBE": [2.9, 2.5, 2.0]}}, "from_the_gas": {"about": "Of an ideal gas that is trapped at every collision, and then either leaves or takes this step, on 15 sites a nm².", "collisions_per_site_and_s_at_10_Pa": [8000.0, 7300.0, 6700.0], "log10_chance_per_collision": {"rev-vdW-DF2": [0.0, 0.0, 0.0], "r²SCAN+rVV10": [0.0, 0.0, 0.0], "optB88-vdW": [0.0, 0.0, 0.0], "RPBE": [-0.7, -1.1, -1.5], "range": [0.7, 1.1, 1.5], "range_without_RPBE": [0.0, 0.0, 0.0]}}}, "in_rev-vdW-DF2": {"apart": {"SiH2Cl2*": "Si to 2 Ni; H to 1 Ni (×2)", "Cl*": "Cl to 2 Ni", "SiH2Cl*": "Si to 3 Ni and 1 Si; H to 1 Ni (×2)"}, "along_the_path": {"before": {"eV_against_the_top_on_the_structures_mesh": -0.39, "parting_Cl1–Si2_Å": 2.19, "bonded": "Cl to 1 Ni; Si to 2 Ni and 1 Si; H to 1 Ni (×2)"}, "top": {"eV_against_the_top_on_the_structures_mesh": 0.0, "parting_Cl1–Si2_Å": 2.9, "bonded": "Cl to 1 Ni; Si to 3 Ni and 1 Si; H to 1 Ni (×2)"}, "after": {"eV_against_the_top_on_the_structures_mesh": -0.78, "parting_Cl1–Si2_Å": 4.94, "bonded": "Cl to 1 Ni and 1 Si; Si to 3 Ni; H to 1 Ni (×2)"}}, "at_the_top": {"bonds_to_the_slab_Å": {"Cl1–Ni(s)": [2.23], "Si2–Ni(s)": [2.19, 2.22, 2.82], "Si2–Si(s)": [2.92], "H3–Ni(s)": [1.53], "H4–Ni(s)": [1.58]}, "own_bonds_Å": {"Si2–H3": 1.78, "Si2–H4": 1.71, "Si2–Cl5": 2.07}, "bader_charge_e": -0.21, "bader_charges_e": {"Cl1": -0.52, "Si2": 1.71, "H3": -0.28, "H4": -0.4, "Cl5": -0.72}, "work_function_eV": {"clean": 4.95, "with_it": 5.41}, "d_band_centre_of_the_bonded_atoms_when_clean_eV": -1.55, "largest_move_of_a_slab_atom_Å": 0.49, "wavenumbers_cm-1": "133i 50 66 88 125 192 233 290 449 487 535 767 970 1574 1750", "structure_Å": "Cl1 0.00 0.00 1.85; Si2 -2.49 -1.41 1.33; H3 -1.15 -2.55 1.58; H4 -2.97 0.22 1.51; Cl5 -3.46 -2.17 2.99; Ni(s) 0.67 -0.55 -0.22; Ni(s) -3.03 -1.90 -1.39; Si(s) -1.43 -0.20 -1.10; Ni(s) -3.57 0.05 0.05; Ni(s) -1.09 -2.49 0.05"}}, "doubts": ["Some of these results are doubtful; see the notes after them."], "notes_on_the_results": {"doubts": ["On PET-MAD the molecule broke as it landed in 42 of 112 tries, so it probably also has a faster way to split than this one."]}, "run_times": ["a search for a fragment's poses with the learned potential PET-MAD (77 atoms): 898 s on 16 vCPUs (AMD EPYC).", "a search for a step's saddles with the learned potential PET-MAD (77 atoms): 865 s on 16 vCPUs (AMD EPYC).", "rev-vdW-DF2 search for a saddle and its ends in our DFT code, with the learned potential PET-MAD choosing the steps, 2 runs (77 atoms): 393 to 685 s each on 16 vCPUs (AMD EPYC).", "rev-vdW-DF2 relaxation of a slab in our DFT code (72 atoms): 23 s on 16 vCPUs (AMD EPYC).", "rev-vdW-DF2 single point on a slab in our DFT code, with a search for lower electronic states, 3 runs (72 to 77 atoms): 21 to 323 s each on 16 vCPUs (AMD EPYC).", "r²SCAN+rVV10 single point on a slab in our DFT code, with a search for lower electronic states, 2 runs (72 to 77 atoms): 89 to 222 s each on 16 vCPUs (AMD EPYC).", "optB88-vdW single point on a slab in our DFT code, with a search for lower electronic states, 2 runs (72 to 77 atoms): 32 to 89 s each on 16 vCPUs (AMD EPYC).", "RPBE single point on a slab in our DFT code, with a search for lower electronic states, 2 runs (72 to 77 atoms): 26 to 28 s each on 16 vCPUs (AMD EPYC).", "searches for saddles and their ends with a learned potential, and not DFT (77 atoms): 23 s on one shared H100.", "rev-vdW-DF2 force constants of an adsorbate by finite differences in our DFT code (77 atoms): 470 s on 16 vCPUs (AMD EPYC)."]}